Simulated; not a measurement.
{"formula": "CaP3", "space_group": "C2/m", "property": "spin–orbit splittings at the band edges", "method": {"name": "r²SCAN with spin–orbit coupling", "program": "dft", "known_error": "In our tests on 11 semiconductors with no atom heavier than tellurium, r²SCAN's split-off energies were typically 5% under the measured ones (in Carrier and Wei, arXiv:cond-mat/0403409), while its gaps are usually too narrow, and its spin splittings have had only one test against measurement (Sakano et al., arXiv:1205.3005)."}, "notes": ["The bands, and so the gap, were made self-consistent with spin–orbit coupling, with no atom moved.", "The crystal has an inversion, which with time reversal keeps every level twofold, so no band's spins are split.", "Coordinates of k are in the reciprocal axes of the conventional cell."], "caution": "The crystal's structure or ground state is in some doubt; see the notes after the results.", "structure": {"cell": {"a": 11.104, "b": 7.363, "c": 4.342, "beta": 112.33}, "sites": [["Ca", "4i", 0.1823, 0, 0.0491], ["P", "4i", 0.3994, 0, 0.8042], ["P", "8j", 0.0934, 0.2541, 0.4671]], "relaxed_in": "r²SCAN", "starting_structure": "a calculated one from the Alexandria database"}, "values": {"r²SCAN_gap_without_the_coupling_eV": 0.57, "r²SCAN_gap_with_the_coupling_eV": 0.57, "valence_top_at": "near k = (0.48, 0, −0.26)", "conduction_bottom_at": "near k = (0.19, 0, 0.03)", "valence_spin_splitting_meV": 0, "valence_spin_splitting_coefficient_α_eV_Å": 0, "conduction_spin_splitting_meV": 0, "conduction_spin_splitting_coefficient_α_eV_Å": 0}, "ground_state": {"method": "r²SCAN", "program": "dft", "energy_above_hull_meV_per_atom": 34, "magnetic_order": "none"}, "notes_on_the_results": {"notes": ["Without the coupling, neither edge is a threefold level that lies clear of the other bands, so no split-off energy is given.", "The remaining notes are on the crystal's structure and ground state.", "The crystal lies 34 meV per atom above another structure of this formula, one from the Materials Project in space group P-1.", "At its size, the gap in r²SCAN is typically 20 to 40% too narrow, by our tests, and can be under half the real one."]}, "run_times": {"this_property": ["r²SCAN+SOC single point with band energies (8 atoms, 96 k-points, with a search for the band edges over many further k-points): 13 s on 16 vCPUs (AMD EPYC)."]}}